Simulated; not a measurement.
{"formula": "YAgW2O8", "space_group": "C2/m", "property": "dielectric response", "method": {"name": "r²SCAN perturbation theory, at 0 K", "program": "dft", "known_error": "In our tests against measurements, in r²SCAN, electronic permittivities under 5, in transition metals' compounds, were typically 10% off (4 crystals), and static ones under 20 were 4% off (85, mostly measured at room temperature)."}, "notes": ["The indices and the reflectance, at normal incidence, hold well below the gap and above the vibrations, and the polarisability is by Clausius and Mossotti's relation. A single permittivity is a mean over directions, and the single index and the reflectance follow from the mean electronic permittivity. The principal indices are listed lowest first, and the birefringence is their spread.", "Tensors have x along a and y in the plane of a and b, and a Born tensor is that of the atom at its site's listed position, with a row for each direction of the field. An element's sites are numbered in the structure's order.", "The listed frequencies are harmonic, at Γ and transverse, with each degenerate set given once. Stability away from Γ wasn't calculated.", "The values leave out spin–orbit coupling.", "The remaining notes are on the crystal's structure and ground state.", "r²SCAN puts Cu's and Ag's filled d levels too high, so such a compound's gap is typically 0.8 to 1.5 eV too narrow, and can close."], "caution": "Some of these results are doubtful; see the notes after them.", "structure": {"cell": {"a": 9.884, "b": 10.733, "c": 7.217, "beta": 127.24}, "sites": [["Ag", "4i", 0.1841, 0, 0.5166], ["Y", "4g", 0, 0.1941, 0], ["W", "4h", 0, 0.3334, 0.5], ["W", "4i", 0.2933, 0, 0.0301], ["O", "4i", 0.0596, 0, 0.8672], ["O", "4i", 0.4782, 0, 0.662], ["O", "8j", 0.0485, 0.2337, 0.3524], ["O", "8j", 0.1713, 0.3705, 0.0891], ["O", "8j", 0.2254, 0.3754, 0.7538]], "relaxed_in": "r²SCAN", "starting_structure": "a calculated one from the Materials Cloud three-dimensional crystals database, as copied in the data set Massive Atomic Diversity"}, "values": {"static_permittivity": 15.5, "electronic_permittivity": 4.46, "ionic_permittivity": 11.0, "refractive_index": 2.11, "principal_refractive_indices": [2.069, 2.079, 2.188], "birefringence": 0.118, "reflectance_below_the_gap": 0.128, "electronic_polarisability_Å3_per_formula_unit": 19.5, "static_permittivity_tensor": [[13.9, 0, 0.1], [0, 18.7, 0], [0.1, 0, 13.8]], "electronic_permittivity_tensor": [[4.36, 0, 0.12], [0, 4.28, 0], [0.12, 0, 4.75]], "born_charges_e": [{"site": "Ag", "mean": 1.43, "tensor": [[1.51, 0, 0.15], [0, 1.24, 0], [0.13, 0, 1.53]]}, {"site": "Y", "mean": 4.8, "tensor": [[5.23, 0, -0.22], [0, 4.75, 0], [0.21, 0, 4.41]]}, {"site": "W1", "mean": 5.57, "tensor": [[4.82, 0, 0.17], [0, 5.09, 0], [-0.03, 0, 6.78]]}, {"site": "W2", "mean": 5.48, "tensor": [[4.91, 0, 0.22], [0, 5.48, 0], [0.14, 0, 6.04]]}, {"site": "O1", "mean": -2.27, "tensor": [[-3.1, 0, -0.76], [0, -1.69, 0], [-1.46, 0, -2.01]]}, {"site": "O2", "mean": -2.28, "tensor": [[-1.62, 0, -0.43], [0, -2.09, 0], [-0.19, 0, -3.12]]}, {"site": "O3", "mean": -1.99, "tensor": [[-1.94, 0.94, 1.03], [1.13, -1.88, -0.81], [1.12, -0.87, -2.16]]}, {"site": "O4", "mean": -1.9, "tensor": [[-1.6, -1.18, 0.32], [-0.99, -2.66, 0.44], [0.54, 0.71, -1.45]]}, {"site": "O5", "mean": -2.47, "tensor": [[-2.34, 0.24, -0.92], [0.42, -1.85, -0.65], [-1.06, -0.64, -3.21]]}], "infrared_active_frequencies_cm-1": [38, 72, 111, 114, 127, 148, 175, 176, 195, 198, 229, 233, 255, 262, 282, 320, 329, 354, 358, 365, 370, 389, 398, 462, 483, 575, 661, 706, 755, 823, 840, 899, 920], "permittivity_that_each_adds": [1.79, 0.64, 0.06, 0.21, 0.59, 0.59, 0.47, 0.52, 1.11, 0.64, 0.0, 0.04, 0.22, 0.01, 0.4, 0.12, 0.41, 0.09, 0.05, 0.5, 0.3, 0.35, 0.26, 0.22, 0.03, 0.67, 0.2, 0.05, 0.01, 0.25, 0.13, 0.03, 0.07], "other_optical_frequencies_cm-1": [30, 62, 67, 84, 96, 105, 119, 129, 144, 156, 175, 177, 191, 219, 233, 246, 276, 298, 306, 318, 351, 368, 396, 397, 413, 438, 485, 526, 590, 625, 717, 740, 813, 825, 897, 938], "highest_polar_longitudinal_frequency_cm-1": 961}, "ground_state": {"method": "r²SCAN", "program": "dft", "energy_above_hull_meV_per_atom": 0, "magnetic_order": "none"}, "notes_on_the_results": {"notes": ["The k-mesh may be coarse for the vibrations. It wasn't refined further, since a small error in their forces would change the static permittivity by under 4%.", "Of the 11.0 that the ions add to the mean permittivity, 1.79 comes from the vibration at 38 cm⁻¹ (kinetic energy 84% Ag and 10% W) and 1.11 from that at 195 cm⁻¹ (65% Y, 19% O and 15% W). The polar vibrations' mean frequency, weighted by what each adds and taken over inverse squares, is 85 cm⁻¹.", "The lowest optical vibration's kinetic energy is 96% Ag, and the highest one's 97% O.", "The structure's symmetry forbids piezoelectricity.", "The remaining notes are on the crystal's structure and ground state.", "Learned potentials relaxed some other structures of this formula and put them higher, and DFT didn't calculate them, so one may still be lower."]}, "run_times": {"this_property": ["r²SCAN DFPT Γ-point phonons, permittivity and Born charges with their ground state (24 atoms, 36 k-points, further k-points of its own for the field's response): 66 s on 16 vCPUs (AMD EPYC)."]}}